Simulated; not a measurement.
{"formula": "TiTcGa", "space_group": "I4mm", "property": "orbital make-up of the electronic states", "method": {"name": "r²SCAN, with Löwdin's projections of the states", "program": "our DFT code", "known_error": "In our tests on 61 crystals, our DFT code and VASP agreed within 0.05 eV on a centre and 1 point on a share nine times in ten, but another choice of orbitals often changes a share by 10 to 60% of itself, and typically moves a centre by 0.1 eV, or by 0.3 for an early metal's d and 0.7 for a metal's p."}, "notes": ["Our DFT code projects the states on free atoms' orbitals, made orthogonal by Löwdin's method, and our own script averages over energy, so counts and shares are approximate.", "A shell's centre is the mean energy of the middle 80% of its filled states, over all its element's atoms, and its marks are the means around their 10% and 90% points. Its count includes its share of the bonds, so a formally empty shell has one too.", "Energies are from the valence-band top, and states are counted down to −12 eV, or −17 for Ti 3d, Ga 4s and Ga 4p. A shell may have gaps between its marks, so its centre is a mean and needn't be a level. Weight in a distant band can pull a mark far out, and the centre too.", "The shares of the highest filled and the lowest empty state are means over any states that are degenerate with them. Those within 0.3 eV can differ, since a flatter band nearby can outweigh that state.", "The rest of the states lies in shells that aren't named, such as most elements' outer s, or in no orbital, as between the atoms. Most metals' empty p shells aren't projected on, so their neighbours' counts and shares take in part of that weight.", "The remaining notes are on the crystal's structure and ground state.", "In an intermetallic compound, boride, carbide or silicide of a transition metal, the gap in r²SCAN can be too wide as well as too narrow."], "values": {"filled_shells": {"Ti 3d": {"electrons_per_atom": 2.8, "centre_eV": -2.01, "lower_mark_eV": -4.5, "upper_mark_eV": -0.6}, "Tc 4d": {"electrons_per_atom": 6.3, "centre_eV": -2.13, "lower_mark_eV": -4.1, "upper_mark_eV": -0.7}, "Ga 4s": {"electrons_per_atom": 1.1, "centre_eV": -7.17, "lower_mark_eV": -8.8, "upper_mark_eV": -3.6}, "Ga 4p": {"electrons_per_atom": 2.4, "centre_eV": -3.11, "lower_mark_eV": -6.1, "upper_mark_eV": -0.9}}, "shares_within_0.3_eV_of_the_valence_band_top_percent": {"Tc 4d": 50, "Ti 3d": 35, "Ga 4p": 5, "Ga 4s": 2, "the rest": 8}, "shares_within_0.3_eV_of_the_conduction_band_bottom_percent": {"Ti 3d": 70, "Tc 4d": 15, "Ga 4p": 11, "Ga 4s": 1, "the rest": 4}, "shares_of_the_highest_filled_state_percent": {"Tc 4d": 55, "Ti 3d": 32, "Ga 4p": 3, "Ga 4s": 2, "the rest": 9}, "shares_of_the_lowest_empty_state_percent": {"Ti 3d": 74, "Ga 4p": 16, "Tc 4d": 7, "the rest": 3}}, "structure": {"cell": {"a": 3.244, "c": 8.446}, "sites": [["Ti", "2a", 0, 0, 0], ["Tc", "2a", 0, 0, 0.3442], ["Ga", "2a", 0, 0, 0.6779]], "relaxed_in": "r²SCAN", "starting_structure": "a calculated one from the Open Quantum Materials Database"}, "ground_state": {"method": "r²SCAN", "program": "our DFT code", "energy_above_hull_meV_per_atom": 0, "magnetic_order": "none"}, "run_times": {"this_property": ["Our DFT code, r²SCAN single point with density of states (3 atoms, 10×10×10 k-mesh, 18×18×18 k-mesh for the density of states): 42 s on 4 vCPUs (Intel Xeon)."]}}